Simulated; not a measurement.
{"formula": "Ti6NS2", "space_group": "C2/m", "property": "plasma frequency and Fermi velocity", "method": {"name": "r²SCAN", "program": "The DFT code and BoltzTraP2 26.3.1", "known_error": "In our tests on 28 metals, its plasma frequencies missed the measured ones by 13% in the median and were mostly too high, most of all in the magnets Fe and FeSn, at 1.7 and 2.6 times the measured."}, "notes": ["BoltzTraP2 interpolated the bands from 3553 irreducible k-points. The sums over the Fermi surface are at 300 K, without spin–orbit coupling. The plasma frequency is Drude's, unscreened. All electrons are taken to have one mean free path λ, which isn't calculated. Correlations that make electrons heavier are left out."], "structure": {"cell": {"a": 10.08, "b": 3.201, "c": 7.571, "beta": 91.4}, "sites": [["Ti", "4i", 0.0531, 0, 0.7379], ["Ti", "4i", 0.3553, 0, 0.5622], ["Ti", "4i", 0.366, 0, 0.9504], ["N", "2a", 0, 0, 0], ["S", "4i", 0.2577, 0, 0.248]], "relaxed_in": "r²SCAN", "starting_structure": "a calculated one from the Alexandria database"}, "values": {"plasma_frequency_eV": 2.55, "rms_fermi_velocity_1e5_m_per_s": 2.27, "resistivity_times_mean_free_path_1e-16_ohm_m2": 18.7, "lowest_plasma_frequency_eV": 2.19, "highest_plasma_frequency_eV": 2.75, "resistivity_times_mean_free_path_along_best_axis_1e-16_ohm_m2": 16.4, "resistivity_times_mean_free_path_along_worst_axis_1e-16_ohm_m2": 23.9}, "ground_state": {"method": "r²SCAN", "program": "dft", "energy_above_hull_meV_per_atom": 37, "magnetic_order": "none"}, "notes_on_the_results": {"notes": ["The plasma frequency is 2.75 eV at 20° from the normal to the ab plane, 2.67 along b and 2.19 at 20° from a, with a root mean square of 2.55. On their own k-mesh, these sums have 0.65 states per eV and atom at the Fermi level.", "The resistivity times λ is 16.4 × 10⁻¹⁶ Ω m² at 22° from [101], 17.3 along b and 23.9 at 6° from [10−1], with a harmonic mean of 18.7."]}, "run_times": {"this_property": ["r²SCAN single point with band energies, 8 runs (9 atoms, 384 k-points): from 10 s (bands at 168 k-points) to 21 s (bands at 1,777 k-points) on 16 vCPUs (AMD EPYC), summing to 2.0 min.", "BoltzTraP2, band interpolation and Boltzmann transport, 3 runs (9 atoms): from 3 s (6 bands, 168 irreducible k-points) to 7 s (7 bands, 1,226 irreducible k-points) on 4 vCPUs (AMD EPYC), summing to 14 s.", "BoltzTraP2, band interpolation and Boltzmann transport (9 atoms, 7 bands, 3,553 irreducible k-points): 31 s on 32 vCPUs (AMD EPYC).", "Together these used 50 vCPU-minutes."]}}